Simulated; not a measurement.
{"formula": "CaLaCuSeS2", "space_group": "Cmcm", "property": "orbital make-up of the electronic states", "method": {"name": "r²SCAN, with Löwdin's projections of the states", "program": "our DFT code", "known_error": "In our tests on 61 crystals, our DFT code and VASP agreed within 0.05 eV on a centre and 1 point on a share nine times in ten, but another choice of orbitals often changes a share by 10 to 60% of itself, and typically moves a centre by 0.1 eV, or by 0.3 for an early metal's d and 0.7 for a metal's p."}, "notes": ["Our DFT code projects the states on free atoms' orbitals, made orthogonal by Löwdin's method, and our own script averages over energy, so counts and shares are approximate.", "A shell's centre is the mean energy of the middle 80% of its filled states, over all its element's atoms, and its marks are the means around their 10% and 90% points. Its count includes its share of the bonds, so a formally empty shell has one too.", "Energies are from the valence-band top, and states are counted down to −12 eV, or −17 for La 5d, Se 4p and S 3p. A shell may have gaps between its marks, so its centre is a mean and needn't be a level. Weight in a distant band can pull a mark far out, and the centre too.", "The shares of the highest filled and the lowest empty state are means over any states that are degenerate with them. Those within 0.3 eV can differ, since a flatter band nearby can outweigh that state.", "The rest of the states lies in shells that aren't named, such as most elements' outer s, or in no orbital, as between the atoms. Most metals' empty p shells aren't projected on, so their neighbours' counts and shares take in part of that weight.", "The empty d shell of Ca is projected on for the shares, and not for the counts.", "The d shells of Ca and La are wide enough to take in part of the neighbours' states, so their weight in the filled states can be too high.", "The f shell of La is empty in the free atom, so its count is mixed in from other states, and its weight in the filled states depends much on the projection.", "These states are calculated without spin–orbit coupling, which would split Se 4p.", "The remaining notes are on the crystal's structure and ground state.", "r²SCAN puts Cu's and Ag's filled d levels too high, so such a compound's gap is typically 0.6 to 1.1 eV too narrow, and can close."], "structure": {"cell": {"a": 3.995, "b": 12.838, "c": 11.2}, "sites": [["Ca", "4c", 0, 0.2326, 0.25], ["La", "4a", 0, 0, 0], ["Cu", "4c", 0, 0.5244, 0.25], ["Se", "4c", 0, 0.9072, 0.25], ["S", "8f", 0, 0.3611, 0.5911]], "relaxed_in": "r²SCAN", "starting_structure": "a calculated one from the Open Quantum Materials Database"}, "values": {"filled_shells": {"La 5d": {"electrons_per_atom": 1.9, "centre_eV": null, "lower_mark_eV": null, "upper_mark_eV": -0.8}, "La 4f": {"electrons_per_atom": 0.2, "centre_eV": -1.51, "lower_mark_eV": -3.6, "upper_mark_eV": -0.3}, "Cu 3d": {"electrons_per_atom": 9.7, "centre_eV": -1.74, "lower_mark_eV": -3.2, "upper_mark_eV": -0.5}, "Se 4p": {"electrons_per_atom": 5.0, "centre_eV": -2.61, "lower_mark_eV": -4.3, "upper_mark_eV": -0.5}, "S 3p": {"electrons_per_atom": 5.0, "centre_eV": -2.56, "lower_mark_eV": -4.0, "upper_mark_eV": -0.8}}, "shares_within_0.3_eV_of_the_valence_band_top_percent": {"Cu 3d": 42, "Se 4p": 26, "S 3p": 23, "La 5d": 3, "La 4f": 3, "Ca 3d": 2, "the rest": 2}, "shares_within_0.3_eV_of_the_conduction_band_bottom_percent": {"La 5d": 60, "Ca 3d": 21, "S 3p": 6, "Cu 3d": 4, "La 4f": 2, "Se 4p": 1, "the rest": 5}, "shares_of_the_highest_filled_state_percent": {"Cu 3d": 38, "Se 4p": 36, "S 3p": 18, "La 4f": 3, "Ca 3d": 2, "the rest": 1}, "shares_of_the_lowest_empty_state_percent": {"La 5d": 59, "Ca 3d": 23, "Cu 3d": 6, "S 3p": 5, "Se 4p": 2, "the rest": 4}}, "ground_state": {"method": "r²SCAN", "program": "our DFT code", "energy_above_hull_meV_per_atom": 69, "magnetic_order": "none"}, "notes_on_the_results": {"notes": ["Part of La 5d lies far down, among the s bands, which pull its lower mark down to −11.9 eV, and can pull its centre too, which comes out at −3.60 eV, so neither is given as a value."]}, "run_times": {"this_property": ["Our DFT code, r²SCAN single point with density of states, 2 runs (12 atoms, 147 k-points, 1,125-point k-mesh for the density of states): 36 to 37 s each on 16 vCPUs (AMD EPYC).", "Of these, the runs added for the analysis of the shells (methods run: r²SCAN) used 9.9 vCPU-minutes.", "Of these, the runs added for the analysis of the band edges (methods run: r²SCAN) used 9.6 vCPU-minutes.", "A calculation may also rest on runs that weren't added for it."]}}